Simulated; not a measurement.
{"formula": "Ca12As5N2", "space_group": "C2/m", "property": "electric field gradients and quadrupole couplings", "method": {"name": "r²SCAN+rVV10", "program": "dft", "known_error": "In our tests on 74 crystals, none a known magnet or with a U, 83 quadrupole couplings lay typically 10% from the measured ones, but small ones can be far off, and in four salts with nearly degenerate d orbitals Fe's Mössbauer splittings were mostly 1.6 to 3 times too large."}, "notes": ["The gradients are for atoms at rest. Vzz is the tensor's principal value of largest size. A coupling is the size of eQVzz/h, for the isotope's tabulated quadrupole moment Q (Stone, IAEA, INDC(NDS)-0833, 2021). A site's number counts its element's sites in the structure's order.", "The gradients are those of the magnetic state, whose order, uneven filling of the orbitals or slight distortion can give a site a gradient or an asymmetry that the structure's symmetry forbids. Where it makes a site's atoms differ, the largest is given. An NQR line leaves out the hyperfine field of that order, which would split it.", "The remaining notes are on the crystal's structure and ground state.", "r²SCAN+rVV10 can give a metal moments that are too large, or that the real one lacks, and can choose the wrong order."], "caution": "Some of these results are doubtful; see the notes after them.", "values": {"sites": {"Ca1": {"Vzz_1e21_V_per_m2": 5.86, "asymmetry": 0.5, "isotope": "43Ca", "quadrupole_coupling_size_MHz": 5.78, "highest_NQR_line_MHz": 1.21}, "Ca2": {"Vzz_1e21_V_per_m2": -1.0, "asymmetry": 0.94, "isotope": "43Ca", "quadrupole_coupling_size_MHz": 0.989, "highest_NQR_line_MHz": 0.192}, "Ca3": {"Vzz_1e21_V_per_m2": -1.42, "asymmetry": 0.41, "isotope": "43Ca", "quadrupole_coupling_size_MHz": 1.4, "highest_NQR_line_MHz": 0.295}, "Ca4": {"Vzz_1e21_V_per_m2": -2.91, "asymmetry": 0.18, "isotope": "43Ca", "quadrupole_coupling_size_MHz": 2.87, "highest_NQR_line_MHz": 0.614}, "As1": {"Vzz_1e21_V_per_m2": -3.64, "asymmetry": 0.89, "Vzz_axis": "at 41° to its shortest bond (to Ca)", "isotope": "75As", "quadrupole_coupling_size_MHz": 27.4, "highest_NQR_line_MHz": 15.4}, "As2": {"Vzz_1e21_V_per_m2": -3.23, "asymmetry": 0.29, "Vzz_axis": "at 38° to its shortest bond (to Ca)", "isotope": "75As", "quadrupole_coupling_size_MHz": 24.3, "highest_NQR_line_MHz": 12.3}, "As3": {"Vzz_1e21_V_per_m2": -2.88, "asymmetry": 0.67, "Vzz_axis": "at 52° to its shortest bond (to Ca)", "isotope": "75As", "quadrupole_coupling_size_MHz": 21.6, "highest_NQR_line_MHz": 11.6}, "N": {"Vzz_1e21_V_per_m2": -0.87, "asymmetry": 0.57, "isotope": "14N", "quadrupole_coupling_size_MHz": 0.428, "highest_NQR_line_MHz": 0.381}}}, "structure": {"cell": {"a": 16.049, "b": 7.351, "c": 9.103, "beta": 106.48}, "sites": [["Ca", "4i", 0.0033, 0, 0.3265], ["Ca", "4i", 0.4987, 0, 0.3191], ["Ca", "8j", 0.1511, 0.2488, 0.0736], ["Ca", "8j", 0.1602, 0.2552, 0.581], ["As", "2a", 0, 0, 0], ["As", "4i", 0.3088, 0, 0.1515], ["As", "4i", 0.3146, 0, 0.6625], ["N", "4h", 0, 0.2481, 0.5]], "relaxed_in": "r²SCAN+rVV10", "starting_structure": "a calculated one from the Alexandria database"}, "ground_state": {"method": "r²SCAN+rVV10", "program": "dft", "energy_above_hull_meV_per_atom": 102, "magnetic_order": "ferromagnetic", "kind_of_order_is_decided_in_this_method": false}, "notes_on_the_results": {"notes": ["By Löwdin's projections, As1's p orbital along the axis of Vzz holds 1.47 electrons, and the two across it 1.44 each on average; As2's p orbital along the axis of Vzz holds 1.46 electrons, and the two across it 1.45 each on average; As3's p orbital along the axis of Vzz holds 1.45 electrons, and the two across it 1.44 each on average. These counts move charge from anions to cations, so they compare only between sites with like neighbours, and to about 0.03 electron. In our tests an imbalance of under 0.2 electron followed the gradient poorly.", "At Ca1, Ca2, Ca3, Ca4 and N, a coarser mesh of k-points may change the gradient by up to a quarter, or by 0.04 × 10²¹ V/m² where it is small.", "Where the asymmetry is near 1, Vzz's sign and axis say little."]}, "run_times": {"this_property": ["r²SCAN+rVV10 single point with electric field gradients, 2 runs (19 atoms, spin-polarised): 2.1 min (392 k-points) and 2.9 min (200 k-points) on 16 vCPUs.", "r²SCAN+rVV10 single point (19 atoms, 200 k-points, spin-polarised): 72 s on 16 vCPUs (AMD EPYC).", "Together these used 99 vCPU-minutes."]}}